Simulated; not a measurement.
{"formula": "LaTiTaO6", "space_group": "C2", "property": "Pockels effect", "method": {"name": "r²SCAN perturbation theory for χ⁽²⁾, the Raman tensors, the Born charges and the vibrations at Γ, in a clamped cell at 0 K and at low optical frequency", "program": "The DFT code, with our own scripts for combining those by Veithen, Gonze and Ghosez's formula", "known_error": "In our tests on ten bulk crystals with gaps over 1.5 eV in r²SCAN, a main entry was typically 16% from the measured one and 0.6 to 1.3 times it, but three or four times off against films of AlN and GaN, and other entries were rougher."}, "notes": ["r is in Voigt's notation, with x along a, y along b and z normal to both. Symmetry gives the entries that aren't listed, and all change sign in the inverted crystal.", "Each largest value is over all polarisations of the light and directions of the field. The field's sense, which isn't given, is the one that makes r positive, and its parts' signs follow that.", "A field E changes the refractive index n by −n³rE/2.", "The electrons' and the ions' parts are given for the six largest entries only.", "The values leave out spin–orbit coupling.", "The remaining notes are on the crystal's structure and ground state.", "In a wide-gap oxide of Ti, V, Nb, Ta, Mo or W, the gap in r²SCAN is typically 0 to 15% below the measured edge of absorption, by our tests."], "values": {"largest_r_pm_per_V": 1.82, "largest_n3r_pm_per_V": 19.9, "largest_n3r_over_the_permittivity_along_the_field_pm_per_V": 0.7, "of_the_largest_r": {"light_polarised": "at θ = 44° from z and φ = 116° from x", "field": "at θ = 33° from z and φ = 139° from x", "electrons_part_pm_per_V": 0.39, "ions_part_pm_per_V": 1.43, "clamped_permittivity_along_the_field": 28.5, "vibrations_that_give_most": [{"frequency_cm-1": 255, "part_pm_per_V": 0.54, "kinetic_energy": "87% on O"}, {"frequency_cm-1": 385, "part_pm_per_V": 0.34, "kinetic_energy": "72% on O and 26% on Ti"}]}, "r_pm_per_V": {"r43": -1.56, "r12": -1.0, "r32": -0.91, "r52": 0.72, "r41": 0.68, "r22": 0.6, "r63": 0.35, "r61": -0.33}, "electrons_parts_pm_per_V": {"r43": -0.32, "r12": -0.1, "r32": -0.32, "r52": 0.12, "r41": 0.13, "r22": 0.21}, "ions_parts_pm_per_V": {"r43": -1.24, "r12": -0.89, "r32": -0.6, "r52": 0.61, "r41": 0.55, "r22": 0.39}, "refractive_indices_for_light_polarised": {"at θ = 60° from z and φ = 0° from x": 1.994, "along b": 2.198, "at θ = 30° from z and φ = 180° from x": 2.231}}, "structure": {"cell": {"a": 11.226, "b": 8.861, "c": 5.272, "beta": 115.09}, "sites": [["La", "2a", 0, 0, 0], ["La", "2b", 0, 0.3877, 0.5], ["Ti", "4c", 0.2365, 0.6112, 0.2022], ["Ta", "4c", 0.2336, 0.7755, 0.6989], ["O", "4c", 0.1405, 0.1536, 0.4007], ["O", "4c", 0.1411, 0.2347, 0.8997], ["O", "4c", 0.1418, 0.6124, 0.7944], ["O", "4c", 0.1413, 0.7723, 0.2887], ["O", "4c", 0.1412, 0.9398, 0.7733], ["O", "4c", 0.146, 0.4515, 0.2789]], "relaxed_in": "r²SCAN", "starting_structure": "a calculated one from the Materials Project"}, "ground_state": {"method": "r²SCAN", "program": "dft", "energy_above_hull_meV_per_atom": 16, "magnetic_order": "none"}, "notes_on_the_results": {"notes": ["The electrons' response keeps r²SCAN's own gap, which is about 4.0 eV on its k-mesh, though a mesh can miss the band edges. The cell is clamped, as above its acoustic resonances, so the part that a piezoelectric strain adds is left out.", "The product n³r is largest for about the same light and field as r.", "The ratio of n³r to the clamped permittivity along the field is largest for about the same light and field as r.", "The remaining notes are on the crystal's structure and ground state.", "The crystal lies 16 meV per atom above another structure of this formula, one from the Materials Project in space group Pna2_1."]}, "run_times": {"this_property": ["r²SCAN DFPT Raman tensors and χ⁽²⁾ with their ground state (18 atoms, 3×3×3 k-mesh, 36-point k-mesh for the density and further k-points of its own for the field's response): 96 s on 16 vCPUs (Intel Xeon).", "r²SCAN DFPT Γ-point phonons, permittivity and Born charges with their ground state (18 atoms, 36 k-points, further k-points of its own for the field's response): 99 s on 16 vCPUs (Intel Xeon).", "Together these used 52 vCPU-minutes."]}}